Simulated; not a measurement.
{"formula": "NaVN2", "space_group": "I-42d", "property": "electric field gradients and quadrupole couplings", "method": {"name": "r²SCAN", "program": "dft", "known_error": "In our tests on 74 crystals, 83 quadrupole couplings of various elements lay typically 10% from the measured ones, and within 25% four times in five, though small ones can be far off."}, "notes": ["The gradients are for atoms at rest. Vzz is the tensor's principal value of largest size. A coupling is the size of eQVzz/h, for the isotope's tabulated quadrupole moment Q (Stone, IAEA, INDC(NDS)-0833, 2021).", "The remaining notes are on the crystal's structure and ground state.", "The crystal lies 11 meV per atom above another structure of this formula, one from our own calculations in space group Pna2_1.", "The gap in r²SCAN is typically 20 to 30% too narrow, by our tests."], "structure": {"cell": {"a": 5.138, "c": 8.147}, "sites": [["Na", "4a", 0, 0, 0], ["V", "4b", 0, 0, 0.5], ["N", "8d", 0.3568, 0.25, 0.125]], "relaxed_in": "r²SCAN", "starting_structure": "a calculated one from the Alexandria database"}, "values": {"sites": {"Na": {"Vzz_1e21_V_per_m2": 1.11, "asymmetry": 0.0, "Vzz_axis": "along c", "isotope": "23Na", "quadrupole_coupling_size_MHz": 2.79, "highest_NQR_line_MHz": 1.39}, "V": {"Vzz_1e21_V_per_m2": -0.07, "asymmetry": 0.0, "isotope": "51V", "quadrupole_coupling_size_MHz": 0.088, "highest_NQR_line_MHz": 0.019}, "N": {"Vzz_1e21_V_per_m2": -1.08, "asymmetry": 0.62, "isotope": "14N", "quadrupole_coupling_size_MHz": 0.536, "highest_NQR_line_MHz": 0.485}}}, "ground_state": {"method": "r²SCAN", "program": "dft", "energy_above_hull_meV_per_atom": 11, "magnetic_order": "none"}, "run_times": {"this_property": ["r²SCAN single point with electric field gradients (8 atoms, 400 k-points): 14 s on 4 vCPUs (Intel Xeon)."]}}